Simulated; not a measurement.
{"formula": "C18H22CoN4O16", "space_group": "P-1", "property": "effective masses", "method": {"name": "r²SCAN+rVV10 without spin–orbit coupling or phonons, as the bare bands' conductivity masses, averaged over each edge's carriers at 300 K", "program": "The DFT code and BoltzTraP2 26.3.1"}, "notes": ["A carrier's mass is the harmonic mean over directions.", "The distance to the next band is the least at one k-point, among the states within 0.1 eV of the edge.", "A density-of-states mass is that of one band with both spins which would hold as many carriers.", "The moments are held in their order, which a real crystal may have lost at 300 K. Another order, even of nearly the same energy, can halve or double a heavy mass.", "Values are capped at 50 mₑ. A heavier mass is only rough, and the interpolation's noise can make it far too light.", "Coordinates of k are in the reciprocal axes of the conventional cell.", "The remaining notes are on the crystal's structure and ground state.", "Without a U, the gap in r²SCAN+rVV10 of a compound with moments on an open d shell can be several times too narrow.", "r²SCAN+rVV10 can choose the wrong magnetic order, or give one to a crystal that really has none."], "caution": "Some of these results are doubtful; see the notes after them.", "structure": {"cell": {"a": 6.278, "b": 8.604, "c": 11.724, "alpha": 89.42, "beta": 98.95, "gamma": 107.29}, "sites": [["N", "2i", 0.1173, 0.4423, 0.703], ["N", "2i", 0.4408, 0.7755, 0.5304], ["H", "2i", 0.1327, 0.9767, 0.6923], ["H", "2i", 0.1222, 0.111, 0.2504], ["H", "2i", 0.0468, 0.3597, 0.0634], ["H", "2i", 0.0674, 0.7737, 0.7388], ["H", "2i", 0.2507, 0.8803, 0.9074], ["H", "2i", 0.2471, 0.3691, 0.5062], ["H", "2i", 0.3138, 0.4648, 0.0271], ["H", "2i", 0.2719, 0.8618, 0.3262], ["H", "2i", 0.291, 0.396, 0.1705], ["H", "2i", 0.3414, 0.3297, 0.8741], ["H", "2i", 0.3995, 0.2231, 0.0301], ["Co", "1a", 0, 0, 0], ["C", "2i", 0.055, 0.8948, 0.7561], ["C", "2i", 0.2252, 0.3676, 0.0788], ["C", "2i", 0.2825, 0.3554, 0.6922], ["C", "2i", 0.331, 0.3295, 0.5837], ["C", "2i", 0.3243, 0.8188, 0.1052], ["C", "2i", 0.3885, 0.3074, 0.7927], ["C", "2i", 0.3972, 0.8004, 0.3203], ["C", "2i", 0.4481, 0.7701, 0.2132], ["C", "2i", 0.4936, 0.2509, 0.581], ["O", "2i", 0.0094, 0.4729, 0.614], ["O", "2i", 0.0971, 0.4793, 0.8004], ["O", "2i", 0.1694, 0.9549, 0.8698], ["O", "2i", 0.1823, 0.8902, 0.119], ["O", "2i", 0.246, 0.2145, 0.0459], ["O", "2i", 0.3094, 0.8554, 0.532], ["O", "2i", 0.367, 0.7829, 0.0085], ["O", "2i", 0.4798, 0.285, 0.3845]], "relaxed_in": "r²SCAN+rVV10", "starting_structure": "a measured one from the Crystallography Open Database"}, "values": {"electron_mass_mₑ": 11, "electron_masses_by_direction_mₑ": {"at 4° from [1−10]": 5.4, "at 15° from [110]": 12, "normal to the ab plane": "over 50"}, "electron_density_of_states_mass_mₑ": 6.3, "effective_density_of_conduction_states_at_300_K_per_cm3": 3.9e+20, "conduction_bottom_at": "zone-boundary point k = (−0.5, 0.5, 0.5)", "distance_to_the_next_conduction_band_of_its_spin_eV": 0.02, "distance_to_the_conduction_bottom_of_the_other_spin_eV": 0.0, "hole_mass_mₑ": "over 50", "hole_masses_by_direction_mₑ": {"along a": 21, "at 14° from the normal to the ac plane": "over 50", "at 12° from the normal to the ab plane": "over 50"}, "hole_density_of_states_mass_mₑ": 10, "effective_density_of_valence_states_at_300_K_per_cm3": 8.2e+20, "valence_top_at": "zone-boundary point k = (0, 0, 0.5)", "distance_to_the_next_valence_band_of_its_spin_eV": 0.12, "distance_to_the_valence_top_of_the_other_spin_eV": 0.73}, "ground_state": {"method": "r²SCAN+rVV10", "program": "dft", "energy_above_hull_meV_per_atom": 428, "magnetic_order": "ferromagnetic", "kind_of_order_is_decided_in_this_method": false}, "notes_on_the_results": {"notes": ["Electrons, whose edge lies at the zone-boundary point k = (−0.5, 0.5, 0.5): 5.37 mₑ at 4° from [1−10], 12.0 at 15° from [110] and 150 normal to the ab plane, with a harmonic mean of 10.9. Their density-of-states mass, that of one band with both spins which would hold as many carriers as all their valleys do, is 6.26 mₑ. At the edge's own wavevector, the next band of its spin lies 0.16 eV higher. Among the states within 0.1 eV of the edge, that vertical distance falls to about 0.02 eV. The other spin's edge lies at about the same level.", "Holes, whose edge lies at the zone-boundary point k = (0, 0, 0.5): 21.2 mₑ along a, 5400 at 14° from the normal to the ac plane and 20000 at 12° from the normal to the ab plane, with a harmonic mean of 63. Their density-of-states mass, that of one band with both spins which would hold as many carriers as all their valleys do, is 10.3 mₑ. At the edge's own wavevector, the next band of its spin lies 0.19 eV lower. Among the states within 0.1 eV of the edge, that vertical distance falls to about 0.12 eV. The other spin's edge lies about 0.73 eV lower.", "The gap of these bands, 0.52 eV, is well under HSE06's, 2.50, but HSE06 can overstate the gaps of such compounds, so either may be the nearer.", "The real crystal may be a metal, without these band edges.", "The remaining notes are on the crystal's structure and ground state.", "Its volume ends 9% smaller than in the measured structure from which it began. The calculation leaves out thermal and zero-point expansion.", "The magnetic order is undecided, since the lowest states are too close to rank with confidence."], "on_the_method": {"known_error": "We have no test on magnets or on crystals of molecules or on bands as narrow as its electrons' and holes', whose masses depend strongly on the functional, and whose real carriers often hop as small polarons."}}, "run_times": {"this_property": ["r²SCAN+rVV10 single point with band energies, 4 runs (61 atoms, 72 k-points, spin-polarised): from 2.3 min (bands at 52 k-points) to 4.2 min (bands at 320 k-points) on 16 vCPUs (Intel Xeon), summing to 12 min.", "BoltzTraP2, band interpolation and Boltzmann transport (61 atoms, 10 bands, 219 irreducible k-points): 4 s on 4 vCPUs (AMD EPYC).", "Together these used 3.2 vCPU-hours."]}}